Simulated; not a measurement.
{"formula": "Ca2Fe2O5", "space_group": "Pnma", "property": "an error bar on a formation energy", "method": {"name": "BEEF-vdW's ensemble, starting from the crystal as relaxed in r²SCAN+U (U = 2.5 eV on Fe)", "program": "VASP 6.6.1", "settings": {"compare": "elements"}, "run_in": "BEEF-vdW", "as_run": ["Energies in BEEF-vdW, by VASP. Each spread is one standard deviation over its ensemble of functionals, with the structures and densities held.", "The crystal was relaxed again in BEEF-vdW, from its ground state's magnetic order, and its volume grew by 3.1%."], "by_quantity": ["formation energy: BEEF-vdW, with its ensemble's spread"], "in_general": "The crystal, its elements and competing phases are relaxed in BEEF-vdW, a trained functional with an ensemble of variants (Wellendorff et al., 2012). Of our 124 nonmagnetic compounds, 65% had a measured enthalpy within one spread. BEEF-vdW's formation enthalpies were 0.18 eV per atom too shallow for insulators, 0.12 for carbides, nitrides and borides, and about right for intermetallics. The spread misses errors that all variants share, as in NiO. VASP gives the energies, their parts, forces and stresses, and ASE makes the ensemble's members from the parts. Our own scripts step the structures to their minima, take differences between phases, and work out the members' spread and shares."}, "notes": ["Energies in BEEF-vdW, by VASP. Each spread is one standard deviation over its ensemble of functionals, with the structures and densities held.", "It wasn't set against any competing phase.", "BEEF-vdW is run without the Hubbard U that the ground state had on Fe, so a partly filled shell's gap may shrink or close.", "All the ensemble's functionals are GGAs, so its spread leaves out what a U or exact exchange would do to d or f electrons with moments. Our 124 test compounds had no moments."], "values": {"formation_energy_in_BEEF-vdW_in_eV_per_atom": -2.157, "spread_of_the_formation_energy_over_BEEF-vdW's_ensemble_in_eV_per_atom": 0.287}, "structure": {"cell": {"a": 5.449, "b": 14.689, "c": 5.593}, "sites": [["Ca", "8d", 0.0283, 0.1084, 0.4786], ["Fe", "4a", 0, 0, 0], ["Fe", "4c", 0.054, 0.25, 0.9362], ["O", "4c", 0.4002, 0.25, 0.8723], ["O", "8d", 0.0299, 0.6406, 0.9229], ["O", "8d", 0.2284, 0.5179, 0.2715]], "relaxed_in": "r²SCAN+U (U = 2.5 eV on Fe)", "starting_structure": "a measured one from the Crystallography Open Database"}, "notes_on_the_results": {"notes": ["The crystal was relaxed again in BEEF-vdW, from its ground state's magnetic order, and its volume grew by 3.1%.", "Formation energy: −2.157 eV per atom, with a spread of 0.287, from fcc Ca (space group Fm-3m), ferromagnetic bcc Fe (space group Im-3m) and O₂ molecules."], "on_the_method": {"uncertainty_of_the_calculation": {"formation energy": "0.29 eV per atom"}}}, "run_times": {"this_calculation": ["VASP, BEEF-vdW single point, 3 runs (36 atoms, spin-polarised): from 2.5 min (12 k-points, light settings) to 17 min (50 k-points) on 32 vCPUs, summing to 33 min.", "The learned potential PET-OMat, finite-difference Hessian to precondition DFT's relaxation (36 atoms): 8 s on 4 vCPUs (Intel Xeon).", "VASP, BEEF-vdW relaxation (36 atoms, 36 k-points, spin-polarised, 5 steps): 31 min on 32 vCPUs (Intel Xeon).", "VASP, BEEF-vdW single point with its error ensemble (36 atoms, 50 k-points, spin-polarised): 18 min on 32 vCPUs (AMD EPYC).", "VASP, BEEF-vdW single point with its error ensemble, 3 runs: from 15 s (1 atom, 14×14×14 k-mesh) to 4.4 min (2 atoms, 1 k-point, spin-polarised) on 16 vCPUs (AMD EPYC), summing to 5.2 min.", "Together these used 45 vCPU-hours."]}}